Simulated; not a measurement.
{"formula": "SrRuO3", "space_group": "R-3c", "property": "magnetic ordering temperature, exchange couplings and magnons", "method": {"name": "r²SCAN linear response, with a classical Monte Carlo", "program": "The DFT code and UppASD 6.0.2"}, "notes": ["These values belong to the calculated collinear order, which may well not be the real one, and another order would have others.", "The spins are turned slightly, with all the electrons free to relax, and the energy is mapped on E = −Σ J e·e over pairs of unit vectors, so a positive J favours parallel spins.", "The Curie–Weiss temperature is much rougher than an ordering temperature, and can have the wrong sign where couplings compete.", "A coupling's neighbours are the number of such pairs that an atom of its first site has, on average.", "The remaining notes are on the crystal's structure and ground state.", "Without a U, r²SCAN can turn an insulating oxide or halide with moments into a metal.", "r²SCAN can give a metal moments that are too large, or that the real one lacks, and can choose the wrong order."], "caution": "Some of these results are doubtful; see the notes after them.", "values": {"curie_temperature_K": 553, "mean_field_temperature_K": 765, "curie_weiss_temperature_K": 765, "model_keeps_the_order": true, "magnon_bandwidth_meV": 423, "spin_wave_stiffness_meV_Å2": 504, "exchange_stiffness_pJ_per_m": 6.7, "mean_spins_with_what_they_induce_μB": {"Ru": 2.0}, "chief_couplings": [{"pair": "Ru–Ru", "distance_Å": 3.93, "neighbours": 6, "J_meV": 32.9}, {"pair": "Ru–Ru", "distance_Å": 8.74, "neighbours": 12, "J_meV": 0.47}, {"pair": "Ru–Ru", "distance_Å": 8.84, "neighbours": 12, "J_meV": 0.7}]}, "measured": ["Measured on SrRuO3 (perovskite, Pnma): Curie temperature 160 K (approximate).", "Measured on SrRuO3 (perovskite, Pnma): Curie temperature 160 K.", "Measured on SrRuO3 (orthorhombic perovskite, GdFeO3 type, Pnma): Curie temperature 165 K (bulk).", "Measured on SrRuO3 (Pnma): Curie-Weiss temperature 164 K (polycrystal, Curie-Weiss fit).", "Measured on SrRuO3 (perovskite, Pnma): Curie-Weiss temperature 161 K (magnetic susceptibility).", "Measured on SrRuO3 (Pnma): spin stiffness 94.2 meV Å² (at 10 K, by inelastic neutron scattering, on coaligned single crystals)."], "structure": {"cell": {"a": 5.598, "c": 13.414}, "sites": [["Sr", "6a", 0, 0, 0.25], ["Ru", "6b", 0, 0, 0], ["O", "18e", 0.4471, 0, 0.25]], "relaxed_in": "r²SCAN", "starting_structure": "a calculated one from the Open Quantum Materials Database"}, "ground_state": {"method": "r²SCAN", "program": "dft", "energy_above_hull_meV_per_atom": 0, "magnetic_order": "ferromagnetic"}, "notes_on_the_results": {"notes": ["An oxide or a halide without a gap is often a false metal, whose couplings can be far from the real crystal's.", "In this calculation it is a metal. The moment on O (0.19 μB) counts as induced, and not as a spin. Induced moments are by Hirshfeld's partitioning.", "All of one atom's couplings add up to: Ru +198 meV. The model fades them out between 12 and 24 Å, and each sum is of the faded ones, though the chief couplings are given whole.", "In the model this order is stable against every small turn, so no spiral, canting or other order lies lower.", "The magnons are from linear spin-wave theory without anisotropy. The higher magnons would be broadened by the electrons' spin flips.", "The response is on a k-mesh of 729 points, with a smearing of 0.1 eV.", "A metal's distant couplings converge slowly. In our test on 142 metals of up to 16 atoms, by the force theorem, a k-mesh 1.5 times as fine, with the couplings faded out by 36 Å, changed the mean-field temperature by a median 1%. It changed those stiffnesses and magnon speeds that we would give as values by a median 3%, and one in ten by over 14%, and it reversed the order's stability against small turns in 9 of the metals.", "The remaining notes are on the crystal's structure and ground state.", "The crystal's relaxation began in space group C2/c with 10 atoms in the primitive cell, and ended within 0.03 Å of the higher symmetry of space group R-3c.", "The ground state leaves out spin–orbit coupling, which is strong on Ru, and can change or remove the moments, and with them the order and any gap."]}, "run_times": {"this_property": ["r²SCAN single point (10 atoms, 5×5×5 k-mesh, spin-polarised, light settings): 10 s on 4 vCPUs (AMD EPYC).", "r²SCAN single point with exchange couplings (10 atoms, 9×9×9 k-mesh, spin-polarised): 4.5 min on 8 vCPUs (Intel Xeon).", "UppASD, classical Heisenberg Monte Carlo temperature scan with the model's ground state and spin waves (2 spins and 960 couplings per cell, supercells of some thousands of spins): 9.7 min on 2 vCPUs (AMD EPYC).", "Together these used 56 vCPU-minutes."]}}